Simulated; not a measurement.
{"formula": "C24H18N4O6PdS2", "space_group": "P-1", "property": "electric field gradients and quadrupole couplings", "method": {"name": "r²SCAN+rVV10", "program": "dft", "known_error": "In our tests on 74 crystals, 83 quadrupole couplings of various elements lay typically 10% from the measured ones, and within 25% four times in five, though small ones can be far off."}, "notes": ["The gradients are for atoms at rest. Vzz is the tensor's principal value of largest size. A coupling is the size of eQVzz/h, for the isotope's tabulated quadrupole moment Q (Stone, IAEA, INDC(NDS)-0833, 2021). A site's number counts its element's sites in the structure's order.", "Our tests had no ²H, and no ¹⁴N in a molecule. Where water or a CH₃, NH₃ or NH₄ group turns, a measured coupling is an average, and can be far smaller.", "The remaining notes are on the crystal's structure and ground state.", "In a crystal of molecules, the gap in r²SCAN+rVV10 was typically 35 to 45% narrower than by G₀W₀ in our tests."], "caution": "Some of these results are doubtful; see the notes after them.", "structure": {"cell": {"a": 8.027, "b": 8.139, "c": 9.792, "alpha": 89.77, "beta": 74.79, "gamma": 73.15}, "sites": [["N", "2i", 0.1297, 0.7888, 0.0806], ["N", "2i", 0.2102, 0.9469, 0.823], ["H", "2i", 0.0737, 0.3221, 0.9093], ["H", "2i", 0.0713, 0.1932, 0.5406], ["H", "2i", 0.0857, 0.4067, 0.1818], ["H", "2i", 0.1873, 0.3859, 0.6618], ["H", "2i", 0.271, 0.0039, 0.3286], ["H", "2i", 0.3447, 0.8842, 0.0747], ["H", "2i", 0.3873, 0.3808, 0.2223], ["H", "2i", 0.4977, 0.6088, 0.4266], ["H", "2i", 0.482, 0.3732, 0.8328], ["Pd", "1a", 0, 0, 0], ["C", "2i", 0.0578, 0.6587, 0.1092], ["C", "2i", 0.1475, 0.5095, 0.1601], ["C", "2i", 0.2095, 0.1958, 0.5005], ["C", "2i", 0.2744, 0.3035, 0.5689], ["C", "2i", 0.2916, 0.7765, 0.1011], ["C", "2i", 0.3144, 0.4962, 0.1828], ["C", "2i", 0.3212, 0.089, 0.3804], ["C", "2i", 0.3627, 0.9981, 0.8014], ["C", "2i", 0.3873, 0.6318, 0.1532], ["C", "2i", 0.442, 0.7932, 0.6029], ["C", "2i", 0.4518, 0.3091, 0.5188], ["C", "2i", 0.497, 0.0962, 0.3285], ["O", "2i", 0.0885, 0.8598, 0.6287], ["O", "2i", 0.2301, 0.6363, 0.7667], ["O", "2i", 0.3802, 0.1056, 0.8795], ["S", "2i", 0.224, 0.7986, 0.7037]], "relaxed_in": "r²SCAN+rVV10", "starting_structure": "a measured one from the Crystallography Open Database"}, "values": {"sites": {"N1": {"Vzz_1e21_V_per_m2": -3.95, "asymmetry": 0.06, "Vzz_axis": "at 59° to its shortest bond (to C)", "isotope": "14N", "quadrupole_coupling_size_MHz": 1.95, "highest_NQR_line_MHz": 1.5}, "N2": {"Vzz_1e21_V_per_m2": -6.47, "asymmetry": 0.8, "Vzz_axis": "at 86° to its shortest bond (to C)", "isotope": "14N", "quadrupole_coupling_size_MHz": 3.2, "highest_NQR_line_MHz": 3.04}, "H1": {"Vzz_1e21_V_per_m2": 2.72, "asymmetry": 0.08, "isotope": "2H", "quadrupole_coupling_size_MHz": 0.188, "highest_NQR_line_MHz": 0.145}, "H2": {"Vzz_1e21_V_per_m2": 2.86, "asymmetry": 0.05, "isotope": "2H", "quadrupole_coupling_size_MHz": 0.198, "highest_NQR_line_MHz": 0.151}, "H3": {"Vzz_1e21_V_per_m2": 2.81, "asymmetry": 0.05, "isotope": "2H", "quadrupole_coupling_size_MHz": 0.194, "highest_NQR_line_MHz": 0.148}, "H4": {"Vzz_1e21_V_per_m2": 2.9, "asymmetry": 0.04, "isotope": "2H", "quadrupole_coupling_size_MHz": 0.2, "highest_NQR_line_MHz": 0.152}, "H5": {"Vzz_1e21_V_per_m2": 2.88, "asymmetry": 0.04, "isotope": "2H", "quadrupole_coupling_size_MHz": 0.199, "highest_NQR_line_MHz": 0.151}, "H6": {"Vzz_1e21_V_per_m2": 2.72, "asymmetry": 0.05, "isotope": "2H", "quadrupole_coupling_size_MHz": 0.188, "highest_NQR_line_MHz": 0.143}, "H7": {"Vzz_1e21_V_per_m2": 2.87, "asymmetry": 0.03, "isotope": "2H", "quadrupole_coupling_size_MHz": 0.199, "highest_NQR_line_MHz": 0.151}, "H8": {"Vzz_1e21_V_per_m2": 2.88, "asymmetry": 0.05, "isotope": "2H", "quadrupole_coupling_size_MHz": 0.199, "highest_NQR_line_MHz": 0.152}, "H9": {"Vzz_1e21_V_per_m2": 2.84, "asymmetry": 0.03, "isotope": "2H", "quadrupole_coupling_size_MHz": 0.196, "highest_NQR_line_MHz": 0.149}, "Pd": {"Vzz_1e21_V_per_m2": null}, "C1": {"Vzz_1e21_V_per_m2": -2.92, "asymmetry": 0.92}, "C2": {"Vzz_1e21_V_per_m2": 3.11, "asymmetry": 0.1}, "C3": {"Vzz_1e21_V_per_m2": 3.52, "asymmetry": 0.12}, "C4": {"Vzz_1e21_V_per_m2": 3.44, "asymmetry": 0.13}, "C5": {"Vzz_1e21_V_per_m2": -3.1, "asymmetry": 0.92}, "C6": {"Vzz_1e21_V_per_m2": 3.99, "asymmetry": 0.03}, "C7": {"Vzz_1e21_V_per_m2": 3.33, "asymmetry": 0.13}, "C8": {"Vzz_1e21_V_per_m2": 3.18, "asymmetry": 0.55}, "C9": {"Vzz_1e21_V_per_m2": 3.28, "asymmetry": 0.11}, "C10": {"Vzz_1e21_V_per_m2": -2.22, "asymmetry": 0.28}, "C11": {"Vzz_1e21_V_per_m2": 2.89, "asymmetry": 0.2}, "C12": {"Vzz_1e21_V_per_m2": 2.32, "asymmetry": 0.43}, "O1": {"Vzz_1e21_V_per_m2": 11.9, "asymmetry": 0.15, "isotope": "17O", "quadrupole_coupling_size_MHz": 7.36, "highest_NQR_line_MHz": 2.2}, "O2": {"Vzz_1e21_V_per_m2": 12.2, "asymmetry": 0.12, "isotope": "17O", "quadrupole_coupling_size_MHz": 7.52, "highest_NQR_line_MHz": 2.25}, "O3": {"Vzz_1e21_V_per_m2": -14.7, "asymmetry": 0.18, "isotope": "17O", "quadrupole_coupling_size_MHz": 9.1, "highest_NQR_line_MHz": 2.71}, "S": {"Vzz_1e21_V_per_m2": 3.1, "asymmetry": 0.24, "isotope": "33S", "quadrupole_coupling_size_MHz": 5.2, "highest_NQR_line_MHz": 2.63}}}, "ground_state": {"method": "r²SCAN+rVV10", "program": "dft", "energy_above_hull_meV_per_atom": 277, "magnetic_order": "none"}, "notes_on_the_results": {"notes": ["In 10²¹ V/m², Vzz comes out as +3.02 (asymmetry 0.47) at Pd. That isn't given as a value, since it's what is left of large parts that cancel, on which our codes have disagreed.", "By Löwdin's projections, N1's p orbital along the axis of Vzz holds 1.45 electrons, and the two across it 1.22 each on average; N2's p orbital along the axis of Vzz holds 1.59 electrons, and the two across it 1.30 each on average. These counts move charge from anions to cations, so they compare only between sites with like neighbours, and to about 0.03 electron. In our tests such counts followed large changes of a gradient, but not always those of about 10%.", "Where the asymmetry is near 1, Vzz's sign and axis say little."]}, "run_times": {"this_property": ["r²SCAN+rVV10 single point with electric field gradients (55 atoms, 75 k-points): 33 s on 16 vCPUs (Intel Xeon).", "r²SCAN+rVV10 single point (55 atoms, 75 k-points): 39 s on 16 vCPUs (Intel Xeon).", "Together these used 19 vCPU-minutes."]}}